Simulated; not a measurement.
{"series": "Dopants on 1.39% of the N sites of AlN (6.7×10²⁰ cm⁻³)", "what_changes": "the dopant", "about": "These values are gathered from the members' own records, and the series may have further members that aren't given here. A pair of members is compared in the methods that have both. The methods disagree on it if two put it in opposite orders, each by more than any stated margin, and it's otherwise too close to tell if one is within that margin. Signs are counted likewise. A percentage is null where the mean size is within the margin. Agreement between methods doesn't show that they're right.", "quantities": [{"quantity": "free electrons for each dopant, with holes negative", "methods_and_checks": ["Plane-wave PAW calculations in VASP 6.6.1 (our patched build) of ordered supercells with the undoped lattice, on r²SCAN's structures (with rVV10 in a layered host), with no spin–orbit coupling. Our own script unfolds their bands onto the host's."], "members": [{"member": "O", "note": "In HSE06 its carriers are neither clearly free nor clearly bound. In r²SCAN and TASK its effect on the Fermi level is uncertain.", "r²SCAN": 1.0, "TASK": 1.0, "LAK": 1.0}, {"member": "S", "note": "It lowers its site's symmetry to the point group m. In r²SCAN, TASK and LAK it has a moment. In r²SCAN, TASK and LAK other states lie between the host's edges, so the cell's own gap is narrower.", "r²SCAN": 0.0, "TASK": 0.0, "LAK": 0.0}, {"member": "Se", "note": "It lowers its site's symmetry to the point group m. In r²SCAN, TASK and LAK it has a moment. In r²SCAN, TASK and LAK other states lie between the host's edges, so the cell's own gap is narrower.", "r²SCAN": 0.0, "TASK": 0.0, "LAK": 0.0}, {"member": "Te", "note": "It lowers its site's symmetry to the point group m. In r²SCAN, TASK and LAK it has a moment. In r²SCAN a band edge isn't well defined. In TASK and LAK other states lie between the host's edges, so the cell's own gap is narrower.", "r²SCAN": 0.0, "TASK": 0.0, "LAK": 0.0}], "agreement": {"margin": 0.15, "all methods": {"on_each_member's_sign": {"agree": 1, "disagree": 0, "too_close_to_tell": 3}, "on_each_pair's_order": {"agree": 3, "disagree": 0, "too_close_to_tell": 3}}, "TASK against r²SCAN": {"on_each_member's_sign": {"agree": 1, "disagree": 0, "too_close_to_tell": 3}, "on_each_pair's_order": {"agree": 3, "disagree": 0, "too_close_to_tell": 3}, "mean_difference": 0.0, "mean_absolute_difference_as_percent_of_the_mean_size": 0.0, "mean_absolute_difference_in_changes_between_members_as_percent_of_their_mean_size": 0.0}, "LAK against r²SCAN": {"on_each_member's_sign": {"agree": 1, "disagree": 0, "too_close_to_tell": 3}, "on_each_pair's_order": {"agree": 3, "disagree": 0, "too_close_to_tell": 3}, "mean_difference": 0.0, "mean_absolute_difference_as_percent_of_the_mean_size": 0.0, "mean_absolute_difference_in_changes_between_members_as_percent_of_their_mean_size": 0.0}}}, {"quantity": "the gap between the cell's own filled and empty bands, at the undoped lattice, in eV", "methods_and_checks": ["Plane-wave PAW calculations in VASP 6.6.1 (our patched build) of ordered supercells with the undoped lattice, on r²SCAN's structures (with rVV10 in a layered host), with no spin–orbit coupling. Our own script unfolds their bands onto the host's. It's over the k-points that were run, and counts the dopant's own bands. It's negative where they overlap, and isn't given where the carriers are clearly free or a band is partly filled."], "members": [{"member": "O", "note": "In HSE06 its carriers are neither clearly free nor clearly bound. In r²SCAN and TASK its effect on the Fermi level is uncertain."}, {"member": "S", "note": "It lowers its site's symmetry to the point group m. In r²SCAN, TASK and LAK it has a moment. In r²SCAN, TASK and LAK other states lie between the host's edges, so the cell's own gap is narrower.", "r²SCAN": 0.836, "TASK": 1.412, "LAK": 1.23}, {"member": "Se", "note": "It lowers its site's symmetry to the point group m. In r²SCAN, TASK and LAK it has a moment. In r²SCAN, TASK and LAK other states lie between the host's edges, so the cell's own gap is narrower.", "r²SCAN": 0.879, "TASK": 1.454, "LAK": 1.268}, {"member": "Te", "note": "It lowers its site's symmetry to the point group m. In r²SCAN, TASK and LAK it has a moment. In r²SCAN a band edge isn't well defined. In TASK and LAK other states lie between the host's edges, so the cell's own gap is narrower.", "r²SCAN": 0.929, "TASK": 1.495, "LAK": 1.297}], "agreement": {"margin": 0.01, "all methods": {"on_each_member's_sign": {"agree": 3, "disagree": 0}, "on_each_pair's_order": {"agree": 3, "disagree": 0}}, "TASK against r²SCAN": {"on_each_member's_sign": {"agree": 3, "disagree": 0}, "on_each_pair's_order": {"agree": 3, "disagree": 0}, "mean_difference": 0.572, "mean_absolute_difference_as_percent_of_the_mean_size": 64.9, "mean_absolute_difference_in_changes_between_members_as_percent_of_their_mean_size": 10.8}, "LAK against r²SCAN": {"on_each_member's_sign": {"agree": 3, "disagree": 0}, "on_each_pair's_order": {"agree": 3, "disagree": 0}, "mean_difference": 0.384, "mean_absolute_difference_as_percent_of_the_mean_size": 43.5, "mean_absolute_difference_in_changes_between_members_as_percent_of_their_mean_size": 28.0}}}, {"quantity": "the change in the gap between the host's band edges, at the undoped lattice, in eV", "methods_and_checks": ["Plane-wave PAW calculations in VASP 6.6.1 (our patched build) of ordered supercells with the undoped lattice, on r²SCAN's structures (with rVV10 in a layered host), with no spin–orbit coupling. Our own script unfolds their bands onto the host's. None of these functionals has the carriers' dynamical screening, which narrows a real doped crystal's gap, and only the hybrid has part of their exchange. The gap's narrowing by carriers missed our check: for Si in β-Ga₂O₃ and Zn in GaAs, HSE06 gave only about 12% of that inferred from measurements, and the meta-GGAs about 5%. For 11 isovalent dopants in tetrahedral hosts and In₂O₃, HSE06's change of gap, with the lattice free, always had the measured sign, and a median error of 0.02 eV, or 18% (15 to 34% in the meta-GGAs). It missed our check on the differences between one host's dopants. The array's shape matters. For 147 dopants in two shapes of cell, scaled to one concentration, r²SCAN's change of gap differed by a median of 0.012 eV (28% of it), and for one in ten by over 0.04 eV, or more than its own size. The edges are the host's own, at Γ and at Γ, and each is the mean of any states that the dopant splits, at one k-point of the cell. Its own states, a split-off one or another valley may lie further into the gap."], "members": [{"member": "O", "note": "In HSE06 its carriers are neither clearly free nor clearly bound. In r²SCAN and TASK its effect on the Fermi level is uncertain.", "HSE06": -0.215, "r²SCAN": -0.142, "TASK": -0.167, "LAK": -0.169}, {"member": "S", "note": "It lowers its site's symmetry to the point group m. In r²SCAN, TASK and LAK it has a moment. In r²SCAN, TASK and LAK other states lie between the host's edges, so the cell's own gap is narrower.", "r²SCAN": 0.053, "TASK": 0.035, "LAK": 0.044}, {"member": "Se", "note": "It lowers its site's symmetry to the point group m. In r²SCAN, TASK and LAK it has a moment. In r²SCAN, TASK and LAK other states lie between the host's edges, so the cell's own gap is narrower.", "r²SCAN": 0.001, "TASK": -0.017, "LAK": -0.011}, {"member": "Te", "note": "It lowers its site's symmetry to the point group m. In r²SCAN, TASK and LAK it has a moment. In r²SCAN a band edge isn't well defined. In TASK and LAK other states lie between the host's edges, so the cell's own gap is narrower.", "TASK": 0.079, "LAK": 0.082}], "agreement": {"margin": 0.01, "all methods": {"on_each_member's_sign": {"agree": 3, "disagree": 0, "too_close_to_tell": 1}, "on_each_pair's_order": {"agree": 6, "disagree": 0}}, "LAK against TASK": {"on_each_member's_sign": {"agree": 4, "disagree": 0}, "on_each_pair's_order": {"agree": 6, "disagree": 0}, "mean_difference": 0.004, "mean_absolute_difference_as_percent_of_the_mean_size": 6.7, "mean_absolute_difference_in_changes_between_members_as_percent_of_their_mean_size": 4.6}, "r²SCAN against TASK": {"on_each_member's_sign": {"agree": 2, "disagree": 0, "too_close_to_tell": 1}, "on_each_pair's_order": {"agree": 3, "disagree": 0}, "mean_difference": 0.0203, "mean_absolute_difference_as_percent_of_the_mean_size": 27.9, "mean_absolute_difference_in_changes_between_members_as_percent_of_their_mean_size": 3.5}}}, {"quantity": "the scattering potential for electrons, in eV Å³", "methods_and_checks": ["Plane-wave PAW calculations in VASP 6.6.1 (our patched build) of ordered supercells with the undoped lattice, on r²SCAN's structures (with rVV10 in a layered host), with no spin–orbit coupling. Our own script unfolds their bands onto the host's. The array folds host states near the conduction edge onto each other, and the dopant's self-consistent potential mixes them. The scattering potential is the root-mean-square matrix element between those that first become nearly level, about 0.50 eV from the edge and 0.42 Å⁻¹ apart, times the cell's volume. Where a second band is nearly level at the same wavevector, the mean includes the element with it too, which may be zero by symmetry. In the Born approximation the rate of scattering between them goes as its square. It isn't a mobility, and says nothing of scattering between other states. It's left out where the dopant mixes them strongly with further levels. It hasn't been checked against measurements."], "members": [{"member": "O", "note": "In HSE06 its carriers are neither clearly free nor clearly bound. In r²SCAN and TASK its effect on the Fermi level is uncertain.", "HSE06": 290.0, "r²SCAN": 250.0, "TASK": 260.0, "LAK": 270.0}, {"member": "S", "note": "It lowers its site's symmetry to the point group m. In r²SCAN, TASK and LAK it has a moment. In r²SCAN, TASK and LAK other states lie between the host's edges, so the cell's own gap is narrower.", "r²SCAN": 83.0, "TASK": 98.0, "LAK": 87.0}, {"member": "Se", "note": "It lowers its site's symmetry to the point group m. In r²SCAN, TASK and LAK it has a moment. In r²SCAN, TASK and LAK other states lie between the host's edges, so the cell's own gap is narrower.", "r²SCAN": 100.0}], "agreement": {"margin": 10.0, "all methods": {"on_each_member's_sign": {"agree": 2, "disagree": 0}, "on_each_pair's_order": {"agree": 1, "disagree": 0}}, "TASK against r²SCAN": {"on_each_member's_sign": {"agree": 2, "disagree": 0}, "on_each_pair's_order": {"agree": 1, "disagree": 0}, "mean_difference": 12.5, "mean_absolute_difference_as_percent_of_the_mean_size": 7.5, "mean_absolute_difference_in_changes_between_members_as_percent_of_their_mean_size": 3.0}, "LAK against r²SCAN": {"on_each_member's_sign": {"agree": 2, "disagree": 0}, "on_each_pair's_order": {"agree": 1, "disagree": 0}, "mean_difference": 12.0, "mean_absolute_difference_as_percent_of_the_mean_size": 7.2, "mean_absolute_difference_in_changes_between_members_as_percent_of_their_mean_size": 9.6}}}, {"quantity": "the change in the gap once the lattice is free, in eV", "methods_and_checks": ["Plane-wave PAW calculations in VASP 6.6.1 (our patched build) of ordered supercells with the undoped lattice, on r²SCAN's structures (with rVV10 in a layered host), with no spin–orbit coupling. Our own script unfolds their bands onto the host's. None of these functionals has the carriers' dynamical screening, which narrows a real doped crystal's gap, and only the hybrid has part of their exchange. The gap's narrowing by carriers missed our check: for Si in β-Ga₂O₃ and Zn in GaAs, HSE06 gave only about 12% of that inferred from measurements, and the meta-GGAs about 5%. For 11 isovalent dopants in tetrahedral hosts and In₂O₃, HSE06's change of gap, with the lattice free, always had the measured sign, and a median error of 0.02 eV, or 18% (15 to 34% in the meta-GGAs). It missed our check on the differences between one host's dopants. The array's shape matters. For 147 dopants in two shapes of cell, scaled to one concentration, r²SCAN's change of gap differed by a median of 0.012 eV (28% of it), and for one in ten by over 0.04 eV, or more than its own size. The edges are the host's own, at Γ and at Γ, and each is the mean of any states that the dopant splits, at one k-point of the cell. Its own states, a split-off one or another valley may lie further into the gap. To that is added the undoped host's change of gap, in r²SCAN, under the strain that would free the doped cell."], "members": [{"member": "S", "note": "It lowers its site's symmetry to the point group m. In r²SCAN, TASK and LAK it has a moment. In r²SCAN, TASK and LAK other states lie between the host's edges, so the cell's own gap is narrower.", "r²SCAN": -0.026, "TASK": -0.044, "LAK": -0.035}, {"member": "Se", "note": "It lowers its site's symmetry to the point group m. In r²SCAN, TASK and LAK it has a moment. In r²SCAN, TASK and LAK other states lie between the host's edges, so the cell's own gap is narrower.", "r²SCAN": -0.102, "TASK": -0.119, "LAK": -0.113}, {"member": "Te", "note": "It lowers its site's symmetry to the point group m. In r²SCAN, TASK and LAK it has a moment. In r²SCAN a band edge isn't well defined. In TASK and LAK other states lie between the host's edges, so the cell's own gap is narrower.", "TASK": -0.067, "LAK": -0.064}], "agreement": {"margin": 0.01, "all methods": {"on_each_member's_sign": {"agree": 3, "disagree": 0}, "on_each_pair's_order": {"agree": 3, "disagree": 0}}, "LAK against TASK": {"on_each_member's_sign": {"agree": 3, "disagree": 0}, "on_each_pair's_order": {"agree": 3, "disagree": 0}, "mean_difference": 0.006, "mean_absolute_difference_as_percent_of_the_mean_size": 7.8, "mean_absolute_difference_in_changes_between_members_as_percent_of_their_mean_size": 8.0}, "r²SCAN against TASK": {"on_each_member's_sign": {"agree": 2, "disagree": 0}, "on_each_pair's_order": {"agree": 1, "disagree": 0}, "mean_difference": 0.0175, "mean_absolute_difference_as_percent_of_the_mean_size": 21.5, "mean_absolute_difference_in_changes_between_members_as_percent_of_their_mean_size": 1.3}}}, {"quantity": "the lattice's mean linear strain over the dopants' density, in Å³", "methods_and_checks": ["r²SCAN in VASP 6.6.1 (our patched build): the stress of an ordered supercell, relaxed at the undoped lattice, over the host's stiffness. Against measured lattices, for 17 dopants in Si, Ge, diamond, GaAs, GaSb and two oxides, the median error in the strain over the dopants' density was 0.25 Å³, or 9%, with every sign right, which passed our check. In those oxides, Nb's in SrTiO₃ was 1% too large, and Sn's in In₂O₃ 37% too small. It has no layered host."], "members": [{"member": "S", "note": "It lowers its site's symmetry to the point group m. In r²SCAN, TASK and LAK it has a moment. In r²SCAN, TASK and LAK other states lie between the host's edges, so the cell's own gap is narrower.", "r²SCAN": 4.86}, {"member": "Se", "note": "It lowers its site's symmetry to the point group m. In r²SCAN, TASK and LAK it has a moment. In r²SCAN, TASK and LAK other states lie between the host's edges, so the cell's own gap is narrower.", "r²SCAN": 6.05}, {"member": "Te", "note": "It lowers its site's symmetry to the point group m. In r²SCAN, TASK and LAK it has a moment. In r²SCAN a band edge isn't well defined. In TASK and LAK other states lie between the host's edges, so the cell's own gap is narrower.", "r²SCAN": 8.26}]}]}